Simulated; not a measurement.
{"material": "amorphous SiO₂/largely crystalline HfO₂ with an oxide layer of 50% Li and 50% U", "family": "dipole layers between amorphous silica and largely crystalline hafnia", "design": {"dopant": "Li", "codopant": "U", "share": 50}, "added_cations_1e14_per_cm2": {"Li": 3.63, "U": 3.63}, "method": "Learned potentials made this structure. NEP89 quenched the two films, and PET-MAD relaxed them, and then, with every mass set to 25 u, melted the middle of the stack at 5000 K, held it at 3200 K for 4.5 ps, cooled it to 1400 K in 9 ps and then to 100 K, and relaxed it. r²SCAN at 500 eV (PAW, Γ point, dipole correction) then relaxed it for up to 12 steps, towards 0.12 eV/Å. Atoms tagged 0 stayed where the potentials put them, and those tagged 2 moved as one body. The undoped stacks' and crystalline oxides' values were calculated beforehand in the DFT code, with the same PAW files. A threshold shift is the vacuum step of a blank, which is the same stack with a layer of HfO₂, less this stack's.", "check_against_measurements": "This method missed its check: for six elements, differences between mean shifts were 0.32 V off, where 0.25 was allowed and predicting no change gives 0.44. That supports a large change's direction, and not its size. The other quantities are unchecked. No measured shift was compared for Li. No measured shift was compared for U.", "limits": "There is no silicon channel, gate metal or fixed charge, and the layer was put at the interface by hand. The potentials have no explicit long-range electrostatics. PET-MAD's energies favour large dipoles more than r²SCAN's do, so it probably exaggerates differences between layers. The slab's free faces can set its gap. The melt's height is fixed by an assumed volume for each oxide, which the added thickness mostly repeats.", "note": "This is one small glass. Its step scatters from glass to glass by 0.6 to 1.2 V, depending on the layer, so only the mean of many is a prediction. A state's shares are as the DFT code divides it among the atoms, and another division would give other shares.", "zero_of_the_shifts": "The blank only adds HfO₂ to HfO₂, which should shift nothing, yet its vacuum step lies 0.26 ± 0.05 V from that of the stack with no layer, for an unknown cause. So the zero of these shifts is unsure by about that much, and those from the blank were mostly more negative than the measured ones.", "threshold_shift_of_all_cells_V": {"mean": -0.603, "standard_error": 0.077, "cells": 122, "mean_from_the_stack_with_no_layer": -0.338}, "r2SCAN": {"vacuum_step_hafnia_less_silica_eV": -0.907, "slab_gap_eV": 1.112, "highest_filled_state_shares": {"Si": 0.0, "O": 0.95, "Hf": 0.04, "Li": 0.0, "U": 0.0}, "lowest_empty_state_shares": {"Si": 0.0, "O": 0.11, "Hf": 0.0, "Li": 0.0, "U": 0.89}, "threshold_shift_V": -0.709, "largest_force_left_eV_per_angstrom": 0.108, "dopants": {"Li": {"effective_coordination_number": 3.6, "oxygen_bond_angstrom": 1.974, "share_of_its_oxygens_on_Si": 0.4, "share_of_its_oxygens_on_Hf": 0.67}, "U": {"effective_coordination_number": 4.79, "oxygen_bond_angstrom": 2.038, "share_of_its_oxygens_on_Si": 0.23, "share_of_its_oxygens_on_Hf": 0.59}}, "Si_O_Si_bridges": 43, "oxygens_on_one_Si": 10, "O_O_bonds": 0}, "structure_from_the_learned_potentials": {"cell_angstrom": [10.5, 10.5, 29.0], "elements": "Si O Si O O O O O O Si O O O O Si Si O Si O Si O O O O Si O Si Si O O Si O O Si Si Si O O O Si O Si O O O Si Si Si Si O O O O O O O O O O O Si Si O O Si O O Si O O O O Hf O O O O O O O O O O O Hf Hf Hf O Hf O O O O O Hf Hf O O Hf O Hf O O O Hf O O O O Hf Hf O O Hf O O O O Hf Hf O O Hf Hf O O Hf O O Hf O O O Hf Hf O O O Hf O Hf O Hf O O Li Li O U U O O O O O O O O O O Li U Li O O U", "tags": "1110101011001010111000011000011000001001101011011110011011100010000111001111212221121112122211122121222212112221222121112112111221111221122122221111111111111111111111", "positions_angstrom": [[5.546, 1.203, 13.169], [10.436, 0.982, 10.418], [2.299, 8.581, 11.639], [9.895, 1.526, 6.282], [2.861, 3.593, 12.565], [2.95, 8.216, 5.56], [2.942, 8.783, 10.147], [3.954, 6.67, 8.985], [8.116, 1.286, 14.617], [0.062, 0.326, 11.92], [7.539, 0.433, 5.514], [5.524, 9.154, 5.485], [4.645, 8.117, 15.287], [8.316, 4.594, 7.926], [7.684, 9.809, 11.624], [4.426, 3.384, 8.808], [1.042, 4.248, 14.331], [7.202, 4.749, 9.095], [2.086, 2.259, 10.578], [0.412, 2.685, 6.825], [1.203, 8.597, 7.471], [1.874, 0.763, 8.449], [1.94, 2.366, 6.409], [7.028, 6.261, 9.714], [6.356, 7.287, 10.8], [10.326, 4.081, 6.26], [7.068, 9.426, 5.955], [8.041, 10.284, 8.555], [0.317, 2.795, 8.454], [5.57, 8.441, 9.957], [2.651, 4.201, 14.068], [9.375, 7.399, 7.505], [2.1, 6.208, 7.054], [9.219, 7.242, 5.888], [4.06, 9.236, 6.214], [2.875, 1.327, 7.259], [0.295, 1.395, 13.093], [3.12, 4.274, 8.479], [8.546, 5.795, 5.563], [8.598, 4.602, 11.634], [6.595, 0.233, 12.388], [1.636, 7.568, 6.281], [7.388, 8.206, 11.688], [5.764, 4.244, 8.454], [7.871, 3.921, 10.34], [3.412, 2.549, 11.468], [8.265, 1.59, 6.39], [4.167, 8.256, 9.22], [0.436, 6.619, 10.571], [4.51, 3.086, 10.404], [7.656, 10.262, 10.079], [0.289, 7.352, 5.355], [3.415, 0.221, 6.216], [7.447, 5.359, 12.499], [1.382, 7.234, 11.735], [9.588, 9.929, 8.219], [5.279, 6.607, 11.774], [6.079, 2.729, 13.479], [9.181, 10.027, 12.195], [7.849, 1.303, 7.969], [10.303, 8.498, 8.269], [2.657, 5.803, 8.529], [1.407, 5.838, 9.549], [7.112, 9.356, 7.587], [8.732, 4.411, 6.382], [4.313, 8.902, 7.766], [8.168, 8.371, 5.354], [1.025, 1.714, 9.471], [4.134, 1.317, 12.272], [10.357, 7.937, 9.794], [4.19, 2.051, 7.905], [7.878, 3.098, 5.889], [6.178, 0.903, 19.164], [2.484, 1.383, 18.175], [6.367, 9.4, 18.787], [9.295, 3.394, 15.918], [0.898, 4.414, 23.645], [9.829, 5.587, 11.155], [4.399, 4.415, 23.645], [0.898, 9.664, 23.646], [9.65, 2.005, 21.636], [9.066, 0.539, 17.289], [1.77, 8.512, 18.419], [7.899, 9.663, 23.645], [5.513, 9.985, 16.205], [5.963, 7.592, 19.522], [4.575, 6.99, 13.572], [4.4, 9.663, 23.646], [2.745, 6.953, 19.462], [6.15, 9.98, 21.826], [6.147, 2.007, 21.636], [9.65, 9.98, 21.825], [1.252, 4.502, 17.124], [3.172, 6.642, 17.407], [8.529, 3.317, 17.851], [2.648, 8.513, 23.216], [4.396, 7.223, 23.583], [0.89, 6.193, 19.915], [9.65, 3.264, 23.218], [6.0, 1.097, 17.231], [4.4, 5.848, 22.115], [7.901, 4.414, 23.646], [7.902, 7.222, 23.586], [4.4, 1.973, 23.593], [9.588, 6.907, 19.231], [2.649, 4.732, 21.827], [7.947, 0.724, 20.038], [1.059, 1.605, 15.876], [9.65, 4.728, 21.823], [6.15, 3.263, 23.219], [9.65, 8.512, 23.217], [9.172, 5.097, 18.1], [0.899, 7.222, 23.59], [4.401, 0.601, 22.12], [2.643, 7.259, 21.632], [9.975, 2.43, 18.754], [0.9, 1.973, 23.592], [3.358, 3.291, 15.201], [5.602, 4.531, 18.077], [8.927, 9.025, 16.823], [2.651, 2.011, 21.638], [6.744, 4.004, 16.428], [9.745, 0.526, 19.261], [2.649, 3.265, 23.22], [6.778, 3.155, 18.946], [4.486, 5.904, 19.906], [2.819, 10.163, 19.118], [6.15, 4.731, 21.828], [6.15, 7.256, 21.634], [2.448, 2.894, 16.934], [3.238, 5.701, 14.023], [1.046, 0.216, 20.029], [7.785, 6.519, 19.958], [7.9, 0.598, 22.118], [0.899, 5.85, 22.116], [3.859, 3.671, 18.141], [9.917, 9.666, 15.262], [7.899, 1.972, 23.588], [0.901, 0.6, 22.119], [6.027, 6.477, 17.851], [7.902, 5.847, 22.116], [9.652, 7.256, 21.634], [6.149, 8.513, 23.216], [2.65, 9.984, 21.829], [9.808, 7.228, 17.156], [0.375, 3.255, 12.841], [6.234, 7.078, 16.085], [3.846, 9.677, 17.294], [2.598, 8.128, 16.308], [10.409, 5.371, 15.957], [2.156, 9.503, 15.2], [9.029, 3.573, 12.811], [3.433, 8.527, 12.778], [4.36, 0.777, 19.98], [8.776, 5.77, 14.892], [7.12, 8.808, 16.108], [1.163, 6.832, 15.391], [5.998, 5.806, 14.58], [4.037, 8.484, 19.738], [5.028, 0.391, 14.476], [3.195, 10.264, 13.708], [9.852, 1.255, 15.165], [3.189, 2.49, 19.805], [1.376, 9.872, 11.946], [9.361, 8.942, 18.901], [7.286, 4.292, 14.312]]}, "structure_after_r2SCAN": {"cell_angstrom": [10.5, 10.5, 29.0], "elements": "Si O Si O O O O O O Si O O O O Si Si O Si O Si O O O O Si O Si Si O O Si O O Si Si Si O O O Si O Si O O O Si Si Si Si O O O O O O O O O O O Si Si O O Si O O Si O O O O Hf O O O O O O O O O O O Hf Hf Hf O Hf O O O O O Hf Hf O O Hf O Hf O O O Hf O O O O Hf Hf O O Hf O O O O Hf Hf O O Hf Hf O O Hf O O Hf O O O Hf Hf O O O Hf O Hf O Hf O O Li Li O U U O O O O O O O O O O Li U Li O O U", "tags": "1110101011001010111000011000011000001001101011011110011011100010000111001111212221121112122211122121222212112221222121112112111221111221122122221111111111111111111111", "positions_angstrom": [[5.596, 1.267, 13.208], [10.426, 0.983, 10.388], [2.3, 8.588, 11.617], [9.895, 1.526, 6.282], [2.887, 3.688, 12.454], [2.95, 8.216, 5.56], [2.927, 8.788, 10.12], [3.954, 6.67, 8.985], [8.177, 1.278, 14.574], [0.063, 0.326, 11.883], [7.539, 0.433, 5.514], [5.524, 9.154, 5.485], [4.718, 8.187, 15.213], [8.316, 4.594, 7.926], [7.678, 9.842, 11.626], [4.426, 3.384, 8.808], [1.08, 4.33, 14.204], [7.199, 4.761, 9.085], [2.103, 2.227, 10.583], [0.412, 2.685, 6.825], [1.203, 8.597, 7.471], [1.874, 0.763, 8.449], [1.94, 2.366, 6.409], [7.059, 6.293, 9.677], [6.372, 7.31, 10.761], [10.326, 4.081, 6.26], [7.068, 9.426, 5.955], [8.041, 10.284, 8.555], [0.317, 2.795, 8.454], [5.563, 8.459, 9.947], [2.694, 4.284, 13.955], [9.375, 7.399, 7.505], [2.1, 6.208, 7.054], [9.219, 7.242, 5.888], [4.06, 9.236, 6.214], [2.875, 1.327, 7.259], [0.332, 1.43, 13.022], [3.12, 4.274, 8.479], [8.546, 5.795, 5.563], [8.61, 4.607, 11.623], [6.604, 0.295, 12.37], [1.636, 7.568, 6.281], [7.361, 8.238, 11.696], [5.764, 4.244, 8.454], [7.85, 3.944, 10.346], [3.434, 2.552, 11.453], [8.265, 1.59, 6.39], [4.161, 8.255, 9.212], [0.446, 6.628, 10.566], [4.54, 3.056, 10.391], [7.647, 10.262, 10.075], [0.289, 7.352, 5.355], [3.415, 0.221, 6.216], [7.472, 5.365, 12.515], [1.398, 7.232, 11.731], [9.588, 9.929, 8.219], [5.313, 6.576, 11.714], [6.137, 2.789, 13.488], [9.178, 10.047, 12.187], [7.849, 1.303, 7.969], [10.303, 8.498, 8.269], [2.657, 5.803, 8.529], [1.406, 5.837, 9.546], [7.112, 9.356, 7.587], [8.732, 4.411, 6.382], [4.313, 8.902, 7.766], [8.168, 8.371, 5.354], [1.03, 1.713, 9.464], [4.15, 1.372, 12.337], [10.359, 7.943, 9.795], [4.19, 2.051, 7.905], [7.878, 3.098, 5.889], [6.255, 1.165, 19.046], [2.594, 1.491, 18.06], [6.368, 9.597, 18.464], [9.265, 3.514, 15.775], [1.001, 4.487, 23.465], [9.83, 5.603, 11.146], [4.502, 4.487, 23.465], [1.002, 9.736, 23.466], [9.754, 2.078, 21.456], [9.208, 0.52, 17.114], [1.874, 8.573, 18.297], [8.002, 9.735, 23.465], [5.684, 10.068, 16.275], [6.09, 7.81, 19.355], [4.643, 7.046, 13.495], [4.503, 9.736, 23.465], [2.84, 7.035, 19.312], [6.253, 10.053, 21.646], [6.251, 2.08, 21.456], [9.753, 10.053, 21.645], [1.319, 4.563, 16.99], [3.282, 6.7, 17.278], [8.524, 3.484, 17.731], [2.751, 8.585, 23.036], [4.499, 7.296, 23.403], [1.008, 6.26, 19.753], [9.753, 3.336, 23.038], [6.142, 1.313, 17.103], [4.503, 5.921, 21.935], [8.004, 4.486, 23.466], [8.005, 7.294, 23.406], [4.504, 2.046, 23.412], [9.696, 6.992, 19.118], [2.752, 4.805, 21.647], [8.007, 0.771, 19.856], [1.13, 1.714, 15.778], [9.753, 4.8, 21.643], [6.253, 3.336, 23.039], [9.753, 8.585, 23.037], [9.288, 5.2, 17.982], [1.002, 7.294, 23.41], [4.504, 0.674, 21.94], [2.747, 7.331, 21.452], [9.946, 2.488, 18.538], [1.003, 2.045, 23.411], [3.415, 3.354, 15.06], [5.589, 4.786, 18.161], [9.062, 9.043, 16.631], [2.754, 2.083, 21.457], [6.796, 4.21, 16.387], [9.807, 0.582, 19.09], [2.752, 3.338, 23.04], [6.804, 3.341, 18.885], [4.625, 5.948, 19.717], [2.913, 10.259, 18.999], [6.254, 4.803, 21.647], [6.253, 7.329, 21.454], [2.536, 2.976, 16.8], [3.302, 5.775, 13.945], [1.12, 0.299, 19.844], [7.868, 6.605, 19.777], [8.004, 0.671, 21.938], [1.002, 5.923, 21.936], [3.934, 3.799, 18.009], [10.064, 9.732, 15.101], [8.002, 2.044, 23.408], [1.004, 0.673, 21.939], [6.094, 6.697, 17.709], [8.005, 5.92, 21.936], [9.756, 7.328, 21.454], [6.252, 8.586, 23.035], [2.754, 10.057, 21.648], [10.007, 7.292, 17.03], [0.431, 3.292, 12.72], [6.351, 7.173, 15.933], [3.893, 9.772, 17.172], [2.705, 8.2, 16.191], [10.49, 5.469, 15.827], [2.229, 9.554, 15.085], [9.072, 3.591, 12.795], [3.471, 8.56, 12.723], [4.452, 0.872, 19.817], [8.811, 5.898, 14.842], [7.257, 8.867, 15.93], [1.26, 6.872, 15.233], [6.041, 5.859, 14.517], [4.159, 8.557, 19.599], [5.123, 0.441, 14.514], [3.354, 10.307, 13.671], [9.919, 1.324, 15.079], [3.22, 2.58, 19.648], [1.362, 9.863, 11.91], [9.41, 8.994, 18.751], [7.341, 4.353, 14.348]]}, "run_times": ["melt and quench of 2 cells with the learned potential PET-MAD, 64 runs (166 atoms): 2,204 to 5,526 s each on 4 vCPUs (AMD EPYC, Intel Xeon).", "r²SCAN relaxation, 127 runs (166 atoms): 460 to 5,782 s each on 16 vCPUs (AMD EPYC, Intel Xeon).", "HSE06 single point, 4 runs (166 atoms): 668 to 1,312 s each on 16 vCPUs (AMD EPYC, Intel Xeon)."]}